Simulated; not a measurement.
{"formula": "Ca3SiO5", "space_group": "R3m", "property": "point defect", "of": {"defect": "interstitial O"}, "method": {"name": "r²SCAN supercell at one k-point, searched from several starting structures in PBEsol, corrected for its size, and set against HSE06's band edges", "program": "VASP 6.6.1, with our DFT code for the band edges and the permittivity, and pydefect 0.10.1 for the correction", "known_error": "This sort of defect wasn't checked systematically, but donors' levels deeper than 0.1 eV were 0.4 eV from measured ones on average, and anion vacancies' 0.6 eV; formation energies were 0.5 eV off for Schottky and Frenkel pairs, nearly all in halides, and a like calculation of neutral oxygen vacancies was 0.8 eV off."}, "notes": ["Charges from 0 to −2 were calculated, in a supercell of 108 atoms whose images lie 11.7 Å apart. There, at one mean-value k-point, away from Γ, VASP relaxed nine defect structures with PBEsol, and then, with r²SCAN, the best at each charge that the defect held. A relaxation stops, often at its first step in the second functional, once it is predicted to gain under 4 meV more in the first or 8 meV in the second, and that gain is counted. One that runs out of steps may have up to 50 meV left. The size correction (after Kumagai and Oba) uses a static permittivity of 8.9 to 10.8 by axis.", "Each charge's spin was chosen in PBEsol, at a k-point that splits degenerate levels, so a higher one may be the true one. Only its likeliest places were calculated, so a lower one may have been missed. Only the nearest neighbours are listed, so longer bonds may be left out. HSE06 often makes so wide a gap too narrow, by a few tenths of an eV or, in the widest, by over 2 eV, so levels may lie further from one edge or both than is given, and one just inside the true gap may be missed. The edges' error also passes into the formation energies of charged states, and of those with a shallow or localised carrier.", "The remaining notes are on the crystal's structure and ground state.", "The gap in r²SCAN is typically 20 to 30% too narrow, by our tests."], "caution": "Some of these results are doubtful; see the notes after them.", "structure": {"cell": {"a": 7.118, "c": 25.142}, "sites": [["Ca", "9b", 0.1505, 0.8495, 0], ["Ca", "9b", 0.1663, 0.8337, 0.7769], ["Ca", "9b", 0.1828, 0.8172, 0.5547], ["Si", "3a", 0, 0, 0.2239], ["Si", "3a", 0, 0, 0.4379], ["Si", "3a", 0, 0, 0.6587], ["O", "3a", 0, 0, 0.059], ["O", "3a", 0, 0, 0.1595], ["O", "3a", 0, 0, 0.3721], ["O", "3a", 0, 0, 0.5928], ["O", "3a", 0, 0, 0.8294], ["O", "3a", 0, 0, 0.945], ["O", "9b", 0.1239, 0.8761, 0.6815], ["O", "9b", 0.125, 0.875, 0.4599], ["O", "9b", 0.208, 0.792, 0.9109]], "relaxed_in": "r²SCAN", "starting_structure": "a calculated one from the Materials Project"}, "values": {"host_band_gap_eV": 4.82, "stable_charges": [0, -2], "further_charges_may_be_stable": true, "transition_levels": [{"charges": "0/-2", "above_valence_band_eV": 2.08, "below_conduction_band_eV": 2.74}], "formation_energy_with_fermi_level_at_valence_band_top_eV": {"0": 1.51, "-1": 3.83, "-2": 5.67}, "formation_energy_with_fermi_level_in_mid_gap_eV": 0.85, "growth_for_these_energies": {"favours_the_defect": "most", "chemical_potentials_from_elements_at_0_K_eV": {"O": -1.1}, "in_equilibrium_with": ["the phases into which the crystal would decompose, in its place", "O₂ gas at 1000 K and 1 bar"]}, "opposite_growth": {"chemical_potentials_from_elements_at_0_K_eV": {"O": -5.2}, "in_equilibrium_with": ["the phases into which the crystal would decompose, in its place", "solid CaO from the Materials Project", "solid CaSi₂ from the Materials Project"], "adds_to_formation_energy_eV": 4.1}}, "ground_state": {"method": "r²SCAN", "program": "our DFT code", "energy_above_hull_meV_per_atom": 52, "magnetic_order": "none"}, "notes_on_the_results": {"notes": ["The perfect crystal gains by a distortion that a defect or a carrier set off in another calculation, so it is probably unstable at 0 K, and these numbers are for the undistorted form.", "Aligned by the mean electrostatic potential, HSE06's valence-band top lies 0.74 eV below r²SCAN's, and its conduction-band bottom 0.28 eV above r²SCAN's, whose gap is 3.80 eV with the supercell's settings. Unless it is said below, a deep level stays put while those edges move, so its depth changes by that edge's shift.", "The level (0/−2) takes more than one electron at once (negative U), and there the charge −1 lies 0.24 eV higher.", "At a charge of −2, it has 1 Si at 1.77 Å and 3 Ca at 2.21 to 2.37 Å, and 2 O atoms have moved 0.8 to 1.0 Å away from it. At a charge of 0, it has 1 O at 1.49 Å.", "These energies put the crystal 52 meV per atom above its competing phases of other formulas, so it is taken as level with them, which narrows the chemical potentials' range or fixes them. From its element at 0 K, whatever else that would form, it costs 1.10 eV less.", "At a charge of 0 the defect can capture an electron from the conduction-band bottom, which frees 2.50 eV. Its luminescence isn't settled, since with the atoms held the charge of −1 didn't stay on the defect, so these numbers are only for information. The atoms then rearrange, by 28.4 amu^½ Å in mass-weighted distance, and give 3.05 eV to phonons, which is more than that, so it gives off no light. Of that relaxation, 0.27 eV is the correction for the cell's size, mostly for the ions' polarisation beyond it. The motion and its forces are only those within the cell. An atom moves by 1.5 Å or more, so that distance is too long if a like site lies nearer. By the forces that set off that motion, the phonons' mean energy is 4 meV, and so the Huang–Rhys factor is 801. The two states' parabolas cross 0.02 eV up, which is the classical barrier to capture without light. Any error in HSE06's gap passes into these energies. This capture is at the level (0/−1), 2.32 eV above the valence-band top and 2.50 eV below the conduction-band bottom. That isn't among the levels above, since the state at a charge of −1 misses being stable by 0.24 eV where it comes nearest. In that state, with one unpaired electron and 86% of the atoms' spin on two O, it has 1 Si at 1.70 Å and 3 Ca at 2.25 to 2.47 Å, and 2 O atoms have moved 0.9 to 1.0 Å away from it.", "No run was made at a positive charge, since the search stops where PBEsol shows no level of the defect's own for more holes, so such a state isn't ruled out.", "O₂ is taken as no richer than at 1000 K and 1 bar, and all else is at 0 K. With the Fermi level less than 1.99 eV below the conduction-band bottom its energy is below zero, so it would form until it had pushed the Fermi level back. No growth is in equilibrium with so unstable a crystal. Its own atoms' chemical potentials are on average 0.05 eV higher than those that are used, and one element's may be several times that, which would shift the formation energies, but not the levels.", "The remaining notes are on the crystal's structure and ground state.", "Another structure of this formula, one from the Materials Project in space group P-1, lies 36 meV per atom below the crystal."]}, "run_times": {"this_property": ["Our DFT code, r²SCAN single point (27 atoms, 25 k-points): 12 s on 4 vCPUs (AMD EPYC).", "Our DFT code, HSE06 single point (27 atoms, 16 k-points): 40 s on 16 vCPUs (AMD EPYC).", "Our DFT code, r²SCAN single point with band energies (27 atoms, 4×4×4 k-mesh, bands at 4 k-points): 22 s on 4 vCPUs (AMD EPYC).", "Our DFT code, r²SCAN DFPT Γ-point phonons, permittivity and Born charges with their ground state (27 atoms, 25 k-points, further k-points of its own for the field's response): 68 s on 16 vCPUs (AMD EPYC).", "pydefect, finite-size charge corrections, 8 runs: 2 to 4 s each on 4 vCPUs, summing to 20 s.", "Its runs, timed or not, include those on the perfect crystal, and any on an element, but not those behind its hull of competing phases."]}}